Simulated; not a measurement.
{"material": "amorphous Sb₂₉Ge₁₀Se₆₁", "family": "infrared chalcogenide glasses", "design": {"base": "Se", "second": "Sb", "second_percent": 29, "third": "Ge", "third_percent": 10, "fourth": null, "fourth_percent": 0}, "nominal_atomic_percent": {"Ge": 10.0, "Sb": 29.0, "Se": 61.0}, "method": "One cell of this glass, which learned potentials quenched from the melt and DFT then relaxed. One cell's values scatter about the glass's. The melts were cooled under a load, which was chosen to bring six trial glasses near their measured densities. So fast a quench leaves more disorder than a real glass has, and the composition may really crystallise or unmix. VASP then calculated the cells in r²SCAN+rVV10 at one k-point, without spin. A cell counts as relaxed if no force is over 0.15 eV/Å. A learned potential proposes how the ions follow a strain or a field, and directions in which it slides are pinned. That can leave one cell's modulus a fifth too high. The moduli are Voigt's averages, an upper bound. Neighbours are counted within 0.4 Å of the sum of their covalent radii but not across four-membered rings, and their means are over the atoms. The mean bond length averages each kind of bond's median. The formation energy is from the elements' crystals and molecules, whose runs had their own cutoff and k-meshes, with no correction. The electrons' responses are plain r²SCAN's. The spectrum is of independent electrons on a finer mesh, with the empty bands raised by HSE06's shift. Tauc's line is fitted where α is 100,000 to 400,000 per cm. The index is at 1550 nm, from that spectrum alone. The index leaves out the defects' absorption, below the Tauc gap or under 0.25 eV in r²SCAN. A nearly gapless cell's index can be a fifth from the others'.", "check_against_measurements": {"summary": "Against measurements on chalcogenide films and glasses, this method's mean error, and its root-mean-square error in a change, were: density 3% low and 4% (32 cases, and 1 with no value); Young's modulus 14% low and 20% (32 cases); index 7% high and 11% (18 cases); dielectric constant κ 4% high and 24% (8 cases, and 2 with no value); Tauc gap 22% low and 29% (27 cases). Over amorphous materials of all sorts, they were 1% high and 2% for 50 bond lengths, and 1% high and 13% for 53 coordination numbers. Between like materials the Tauc gap did no better than predicting no change. There were too few cases to judge dielectric constant κ. No formation energy or thermal conductivity was compared.", "properties": {"density": {"bar": "met", "least_change_taken_as_resolved": "10%"}, "Young's modulus": {"bar": "missed, with an error in a change of 20%, against a bar of 13% and 44% for predicting no change", "least_change_taken_as_resolved": "22%"}, "refractive index": {"bar": "missed, with an error in a change of 11%, against a bar of 3.5% and 22% for predicting no change", "least_change_taken_as_resolved": "13%"}, "mean bond length": {"bar": "missed, with an error in a change of 2.7% among films, against a bar of 2% and 22% for predicting no change", "least_change_taken_as_resolved": "4%"}, "mean coordination number": {"bar": "missed, with an error in a change of 13% (15% among films), against a bar of 10% and 69% for predicting no change", "least_change_taken_as_resolved": "17%"}}, "failed": {"Tauc gap, between like materials": "an error in a change of 29%, against a bar of 9% and 24% for predicting no change"}}, "atoms_in_the_cell": {"Ge": 10, "Sb": 28, "Se": 60}, "density_g_per_cm3": 4.864, "youngs_modulus_gpa": 14.966, "mean_coordination": 2.592, "mean_bond_length_angstrom": 2.557, "formation_energy_ev_per_atom": -0.199, "static_dielectric_constant": 16.457, "refractive_index": 2.914, "tauc_gap_ev": 1.659, "bulk_modulus_gpa": 12.55, "shear_modulus_gpa": 5.751, "electronic_dielectric_constant": 8.038, "hse06_gap_between_levels_at_gamma_ev": 1.848, "failures": [], "structure_from_the_learned_potential": {"cubic_cell_side_angstrom": 14.42, "positions_angstrom": {"Ge": [[10.262, 10.204, 7.678], [9.243, 7.37, 5.637], [14.163, 10.5, 14.312], [13.638, 1.385, 11.997], [2.417, 13.868, 3.224], [3.727, 9.565, 10.886], [3.472, 5.586, 1.885], [0.816, 14.04, 0.111], [8.581, 2.721, 2.513], [13.829, 7.371, 1.275]], "Sb": [[4.718, 1.897, 2.097], [11.603, 5.224, 2.848], [9.286, 13.339, 6.377], [8.203, 6.347, 11.243], [6.565, 10.749, 4.885], [5.159, 6.257, 7.728], [4.264, 13.788, 11.088], [3.281, 11.426, 6.396], [10.19, 2.359, 6.419], [2.449, 5.478, 10.537], [7.004, 5.764, 3.642], [0.323, 9.672, 8.906], [7.495, 13.724, 12.475], [10.609, 3.809, 12.153], [3.947, 6.532, 13.899], [13.594, 11.612, 5.864], [6.914, 9.94, 11.852], [1.285, 2.066, 5.319], [7.678, 2.484, 10.275], [11.204, 6.652, 8.439], [13.381, 3.456, 8.286], [12.655, 12.714, 11.621], [1.535, 0.479, 9.083], [6.304, 12.404, 1.303], [10.769, 10.061, 13.724], [9.574, 13.721, 2.186], [2.472, 5.449, 5.438], [14.316, 4.121, 0.125]], "Se": [[0.913, 9.172, 1.483], [2.087, 11.668, 3.965], [5.586, 1.119, 12.552], [13.71, 6.028, 8.691], [13.377, 3.325, 5.677], [12.395, 0.112, 13.565], [13.092, 9.378, 12.526], [11.596, 7.727, 1.952], [10.172, 11.84, 11.883], [8.403, 8.74, 7.419], [6.664, 2.914, 3.884], [11.795, 3.677, 0.737], [4.686, 9.257, 5.94], [3.309, 13.984, 1.033], [1.516, 3.052, 8.576], [12.247, 11.42, 0.985], [2.139, 7.948, 11.57], [11.572, 7.1, 5.867], [0.471, 9.375, 6.303], [0.377, 0.704, 3.269], [8.439, 8.168, 3.603], [13.42, 3.716, 11.791], [11.561, 0.142, 6.592], [10.413, 1.951, 3.785], [2.599, 3.447, 2.418], [8.226, 5.257, 5.977], [6.505, 12.771, 10.252], [13.987, 6.459, 13.524], [7.655, 4.088, 12.455], [0.046, 5.547, 2.65], [2.935, 4.38, 12.89], [9.447, 12.159, 8.695], [3.6, 7.095, 3.726], [1.198, 11.961, 13.215], [2.552, 11.127, 9.565], [8.772, 11.427, 1.123], [13.624, 11.98, 8.473], [5.514, 12.731, 6.263], [11.695, 9.104, 9.232], [8.755, 1.297, 0.602], [1.486, 1.098, 12.594], [4.574, 4.173, 6.234], [10.722, 6.396, 11.999], [0.997, 14.273, 6.64], [9.272, 0.742, 11.283], [11.091, 10.727, 5.526], [7.315, 7.726, 13.231], [4.085, 0.699, 4.354], [12.73, 0.476, 10.019], [5.71, 8.994, 9.722], [9.93, 3.64, 9.535], [2.634, 6.97, 7.613], [8.913, 5.017, 1.87], [4.963, 5.118, 10.062], [5.241, 10.514, 2.62], [4.601, 10.494, 12.925], [5.665, 5.104, 0.947], [4.116, 0.692, 8.878], [7.996, 1.128, 7.11], [7.262, 13.705, 3.394]]}}, "structure_relaxed_by_dft": {"cubic_cell_side_angstrom": 14.47, "positions_angstrom": {"Ge": [[10.309, 10.196, 7.747], [9.272, 7.346, 5.693], [14.243, 10.509, 14.318], [13.653, 1.411, 12.078], [2.433, 13.977, 3.228], [3.718, 9.591, 10.896], [3.499, 5.656, 1.863], [0.81, 14.025, 0.136], [8.595, 2.722, 2.542], [13.848, 7.392, 1.257]], "Sb": [[4.69, 2.0, 2.059], [11.604, 5.267, 2.834], [9.363, 13.336, 6.353], [8.238, 6.326, 11.265], [6.616, 10.803, 4.961], [5.241, 6.317, 7.685], [4.313, 13.843, 11.163], [3.283, 11.497, 6.395], [10.291, 2.311, 6.432], [2.503, 5.472, 10.498], [7.0, 5.743, 3.697], [0.355, 9.702, 8.941], [7.573, 13.794, 12.57], [10.602, 3.778, 12.209], [3.919, 6.542, 13.863], [13.633, 11.665, 5.949], [6.956, 9.931, 11.786], [1.335, 2.089, 5.377], [7.635, 2.48, 10.363], [11.269, 6.665, 8.501], [13.438, 3.484, 8.333], [12.704, 12.793, 11.725], [1.526, 0.405, 9.13], [6.361, 12.489, 1.384], [10.848, 10.075, 13.711], [9.628, 13.749, 2.227], [2.447, 5.586, 5.472], [14.337, 4.122, 0.153]], "Se": [[0.901, 9.188, 1.473], [2.093, 11.766, 3.936], [5.65, 1.151, 12.598], [13.793, 6.059, 8.724], [13.441, 3.288, 5.722], [12.346, 0.166, 13.62], [13.165, 9.368, 12.542], [11.587, 7.743, 1.865], [10.246, 11.881, 11.895], [8.46, 8.692, 7.511], [6.671, 2.887, 3.909], [11.806, 3.693, 0.759], [4.68, 9.321, 5.95], [3.275, 14.093, 1.004], [1.506, 3.008, 8.676], [12.317, 11.468, 0.9], [2.152, 7.949, 11.57], [11.61, 7.073, 5.92], [0.557, 9.457, 6.332], [0.392, 0.793, 3.303], [8.423, 8.171, 3.691], [13.431, 3.744, 11.872], [11.661, 0.082, 6.529], [10.442, 1.941, 3.792], [2.58, 3.53, 2.43], [8.252, 5.215, 5.997], [6.563, 12.851, 10.335], [14.091, 6.464, 13.569], [7.658, 4.086, 12.524], [14.435, 5.589, 2.685], [2.941, 4.361, 12.846], [9.476, 12.178, 8.695], [3.575, 7.187, 3.699], [1.267, 11.958, 13.26], [2.51, 11.179, 9.628], [8.815, 11.51, 1.093], [13.663, 12.01, 8.551], [5.52, 12.798, 6.286], [11.717, 9.12, 9.344], [8.746, 1.278, 0.648], [1.439, 1.107, 12.727], [4.564, 4.264, 6.167], [10.728, 6.382, 12.111], [1.001, 14.312, 6.66], [9.305, 0.778, 11.335], [11.149, 10.708, 5.584], [7.274, 7.73, 13.208], [4.141, 0.732, 4.314], [12.772, 0.453, 10.088], [5.678, 9.063, 9.67], [9.877, 3.695, 9.608], [2.725, 7.101, 7.618], [8.893, 5.011, 1.882], [5.038, 5.169, 10.023], [5.306, 10.588, 2.677], [4.663, 10.51, 12.904], [5.646, 5.139, 0.903], [4.107, 0.632, 8.918], [8.104, 1.076, 7.11], [7.329, 13.759, 3.47]]}}, "run_times": ["melt and quench on a learned NEP in LAMMPS, and an anneal on PET-MAD-S 1.6, 6 runs (98 to 102 atoms): 1,180 to 1,716 s each on 4 vCPUs (AMD EPYC).", "r²SCAN+rVV10 relaxation in VASP, 6 runs (98 to 102 atoms): 371 to 2,565 s each on 16 vCPUs (AMD EPYC, Intel Xeon).", "r²SCAN response to a field in VASP, 4 runs (98 to 102 atoms): 901 to 5,350 s each on 16 vCPUs (AMD EPYC, Intel Xeon).", "r²SCAN+rVV10 force constants in VASP, 4 runs (98 to 102 atoms): 383 to 601 s each on 16 vCPUs (AMD EPYC, Intel Xeon).", "r²SCAN+rVV10 elastic constants in VASP, 6 runs (98 to 102 atoms): 641 to 1,210 s each on 16 vCPUs (AMD EPYC).", "HSE06 levels in VASP, 4 runs (98 to 102 atoms): 155 to 247 s each on 16 vCPUs (AMD EPYC, Intel Xeon).", "r²SCAN optical spectrum in VASP, 4 runs (98 to 102 atoms): 377 to 747 s each on 16 vCPUs (AMD EPYC, Intel Xeon)."]}